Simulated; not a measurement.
{"formula": "ZrFeGe3", "space_group": "Pbcm", "property": "relaxed structure and formation energy", "method": {"name": "r²SCAN", "program": "dft", "known_error": "On magnetic metals in our tests, it missed measured formation enthalpies by 0.08 eV per atom and volumes by 2% on average. Its competing phases and elements may have used any of our builds. Put on one zero, their energies agreed within 0.13 meV per atom in nine of ten, but about one magnetic run in fifty ended in another state."}, "notes": ["A learned potential took the relaxation's first steps, and DFT finished it. No distortion of lower symmetry was looked for, except any that an order of spins or orbitals brings, so the crystal may be unstable against one.", "The hull is built from a list of measured and predicted phases of these elements, in the same method. Most of those were relaxed by a learned potential and then loosely by DFT, which in a few left the potential's cell as it was.", "In our tests the cohesive energies of 22 transition metals missed by 0.4 eV per atom on average, and a compound carries its elements' errors in proportion.", "The states at the Fermi level are averaged over about 0.1 eV.", "A label such as Ge1 counts that element's sites, in the structure's order.", "The formation energy is relative to ω-Zr (lower in r²SCAN than its usual form), ferromagnetic bcc Fe and diamond Ge.", "Our list of phases has no other structure of this formula, so none was compared.", "r²SCAN puts the magnetic metals Cr, Fe and Co too low in energy beside many of their compounds, so one that has been made can seem unstable, most of all where that element is among its competing phases. In our tests, the formation energies of CoSb, Co₂P, Zr₂Co, HfCo₂, FeGe, FeSi and Cr₃Si lay about 0.1 to 0.2 eV per atom above measured ones, but those of Pt's alloys with Cr or Fe (CrPt₃, FePt, FePt₃ and Fe₃Pt) lay about as far below.", "r²SCAN can give a metal moments that are too large, or that the real one lacks, and can choose the wrong order."], "caution": "Some of these results are doubtful; see the notes after them.", "values": {"formation_energy_eV_per_atom": -0.333, "energy_above_hull_meV_per_atom": 69, "cohesive_energy_eV_per_atom": 4.73, "band_gap_eV": 0.0, "states_at_fermi_level_per_eV_per_atom": 0.26, "unenhanced_sommerfeld_coefficient_mJ_per_K2_per_mol_of_atoms": 0.61, "density_g_per_cm3": 7.28, "volume_Å3_per_atom": 16.66, "magnetic_order": "antiferromagnetic", "kind_of_order_is_decided_in_this_method": true, "net_moment_μB_per_formula_unit": 0.0, "dimensions_of_bonding": 3, "is_polar": false, "nearest_neighbours_Å": {"Fe–Ge": 2.46, "Ge–Ge": 2.66, "Zr–Ge": 2.8}, "neighbours": {"Zr": "9 Ge at 2.80 to 2.90 Å and 2 Fe at 3.15 Å", "Fe": "6 Ge (2 at 2.46, 2 at 2.47 and 2 at 2.49 Å), 2 Fe at 2.66 Å and 2 Zr at 3.15 Å", "Ge1": "4 Ge (2 at 2.66 and 2 at 2.68 Å) and 4 Zr (2 at 2.89 and 2 at 2.90 Å)", "Ge2": "2 Fe at 2.49 Å, 1 Ge at 2.67 Å and 4 Zr (1 at 2.80, 2 at 2.82 and 1 at 2.88 Å)", "Ge3": "4 Fe (2 at 2.46 and 2 at 2.47 Å), 3 Ge (1 at 2.67 and 2 at 2.94 Å) and 1 Zr at 2.87 Å"}, "shortest_distances_of_other_pairs_Å": {"Zr–Zr": 3.77}, "lowest_mixture_of_other_formulas": [{"formula": "ZrGe2", "space_group": "Cmcm", "share_of_atoms": 0.5, "formation_energy_eV_per_atom": -0.625, "structure_is_from": "the Materials Project"}, {"formula": "ZrFe6Ge6", "space_group": "P6/mmm", "share_of_atoms": 0.433, "formation_energy_eV_per_atom": -0.206, "structure_is_from": "the Materials Project"}, {"formula": "Ge", "share_of_atoms": 0.067}], "energy_above_that_mixture_meV_per_atom": 69}, "structure": {"cell": {"a": 11.652, "b": 5.369, "c": 5.327}, "sites": [["Zr", "4d", 0.1879, -0.0009, 0.25], ["Fe", "4c", 0.4044, 0.25, 0], ["Ge", "4c", 0.0008, 0.25, 0], ["Ge", "4d", 0.268, 0.5076, 0.25], ["Ge", "4d", 0.4266, 0.8666, 0.25]], "relaxed_in": "r²SCAN", "before_relaxation": {"source": "a calculated one from the Alexandria database", "space_group": "Pbcm", "cell": {"a": 11.336, "b": 5.429, "c": 5.379}, "sites": [["Zr", "4d", 0.1946, 0.0081, 0.25], ["Fe", "4c", 0.395, 0.25, 0], ["Ge", "4c", 0.0003, 0.25, 0], ["Ge", "4d", 0.2756, 0.5204, 0.25], ["Ge", "4d", 0.4419, 0.8947, 0.25]]}}, "notes_on_the_results": {"notes": ["The relaxed crystal is itself among the listed phases, one from Alexandria.", "In its magnetic order, a distortion strains the crystal by up to 0.5% and shifts atoms by up to 0.06 Å, which is averaged out in the structure that is given.", "It has no gap, as the valence and conduction bands overlap, by at least 0.62 eV."]}, "run_times": {"relaxation_and_ground_state": ["The learned potential PET-OMat, first guess at the structure, which DFT may not use (20 atoms): 12 s on 4 vCPUs (AMD EPYC).", "r²SCAN single point, 2 runs (20 atoms): 37 s (36 k-points, spin-polarised) and 45 s (144 k-points, light settings) on 4 vCPUs (Intel Xeon).", "r²SCAN single point, 26 runs (spin-polarised): from 10 s (20 atoms, 128 k-points, light settings) to 2.1 min (40 atoms, 72 k-points, light settings) on 16 vCPUs, summing to 17 min.", "r²SCAN relaxation, 4 runs (spin-polarised): from 56 s (20 atoms, 144 k-points, 8 steps) to 4.8 min (40 atoms, 72 k-points, 10 steps) on 16 vCPUs, summing to 8.6 min.", "r²SCAN single point with band energies, 3 runs (40 atoms, 160 k-points, spin-polarised): from 1.7 min (bands at 20 k-points) to 4.0 min (bands at 132 k-points) on 16 vCPUs, summing to 8.9 min.", "Together these used 9.3 vCPU-hours."]}}